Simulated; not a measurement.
{"formula": "LaScIrO6", "space_group": "P-31c", "property": "relaxed structure and formation energy", "method": {"name": "r²SCAN", "program": "dft", "known_error": "On oxides and halides in our tests, it missed measured formation enthalpies by 0.07 eV per atom and volumes by 1% on average. Its competing phases and elements may have used any of our builds. Put on one zero, their energies agreed within 0.13 meV per atom in nine of ten, but about one magnetic run in fifty ended in another state."}, "notes": ["A learned potential took the relaxation's first steps, and DFT finished it. No distortion of lower symmetry was looked for, except any that an order of spins or orbitals brings, so the crystal may be unstable against one.", "The values with spin–orbit coupling rest on a further run, with no atom moved and the spins started along c. All the others leave it out.", "The hull is built from a list of measured and predicted phases of these elements, in the same method. Most of those were relaxed by a learned potential and then loosely by DFT, which in a few left the potential's cell as it was.", "In our tests the cohesive energies of 22 transition metals missed by 0.4 eV per atom on average, and a compound carries its elements' errors in proportion.", "The formation energy is relative to double hcp La, hcp Sc (ferromagnetic in r²SCAN, unlike the real metal; the moments lower that metal by about 40 meV per Sc atom), fcc Ir and O₂ molecules.", "Our list of phases has no other structure of this formula, so none was compared.", "Its gap is called direct or indirect in the zone of the magnetic cell, which is twice as large as the crystal's primitive cell and folds its bands.", "With spin–orbit coupling a gap in r²SCAN is usually too narrow, so it needn't be nearer the real one than the gap without.", "The magnetic orders were compared without spin–orbit coupling, which is strong on Ir, and can change which is lowest.", "r²SCAN can choose the wrong magnetic order, or give one to a crystal that really has none."], "caution": "Some of these results are doubtful; see the notes after them.", "structure": {"cell": {"a": 5.294, "c": 10.319}, "sites": [["La", "2b", 0, 0, 0], ["Sc", "2c", "1/3", "2/3", 0.25], ["Ir", "2d", "2/3", "1/3", 0.25], ["O", "12i", 0.0238, 0.3765, 0.6442]], "relaxed_in": "r²SCAN", "before_relaxation": {"source": "a calculated one from the Alexandria database", "space_group": "P-31c", "cell": {"a": 5.34, "c": 10.366}, "sites": [["La", "2b", 0, 0, 0], ["Sc", "2c", "1/3", "2/3", 0.25], ["Ir", "2d", "2/3", "1/3", 0.25], ["O", "12i", 0.0223, 0.3742, 0.6433]]}}, "values": {"formation_energy_eV_per_atom": -2.449, "energy_above_hull_meV_per_atom": 20, "cohesive_energy_eV_per_atom": 6.02, "band_gap_eV": 0.85, "gap_is_direct": false, "least_direct_gap_eV": 0.86, "density_g_per_cm3": 6.26, "volume_Å3_per_atom": 13.91, "magnetic_order": "antiferromagnetic", "net_moment_μB_per_formula_unit": 0.0, "formation_energy_with_spin_orbit_eV_per_atom": -2.458, "band_gap_with_spin_orbit_eV": 0.7, "dimensions_of_bonding": 3, "is_polar": false, "nearest_neighbours_Å": {"Ir–O": 1.93, "Sc–O": 2.09, "La–O": 2.44}, "neighbours": {"La": "6 O at 2.44 Å [LaO₆ octahedron, angles 87 to 93°]", "Sc": "6 O at 2.09 Å [ScO₆ octahedron, angles 77 to 95°]", "Ir": "6 O at 1.93 Å [IrO₆ octahedron, angles 85 to 93°]", "O": "1 Ir at 1.93 Å, 1 Sc at 2.09 Å (Ir–O–Sc 99°) and 1 La at 2.44 Å"}, "shortest_distances_of_other_pairs_Å": {"Sc–Ir": 3.06, "La–Sc": 4.0, "La–Ir": 4.0}, "lowest_mixture_of_other_formulas": [{"formula": "La2IrO6", "space_group": "P2_1/c", "share_of_atoms": 0.5, "formation_energy_eV_per_atom": -2.475, "structure_is_from": "Alexandria"}, {"formula": "Sc2O3", "space_group": "Ia-3", "share_of_atoms": 0.278, "formation_energy_eV_per_atom": -3.857, "structure_is_from": "the Materials Project"}, {"formula": "IrO2", "space_group": "P4_2/mnm", "share_of_atoms": 0.167, "formation_energy_eV_per_atom": -0.949, "structure_is_from": "the Materials Project"}, {"formula": "O2", "space_group": "C2/m", "share_of_atoms": 0.056, "formation_energy_eV_per_atom": -0.028, "structure_is_from": "the Materials Project"}], "energy_above_that_mixture_meV_per_atom": 20}, "notes_on_the_results": {"notes": ["Through its 6 O, La shares corners with 6 Sc and 6 Ir. Through its 6 O, Sc shares edges with 3 Ir, and corners with 6 La. Through its 6 O, Ir shares edges with 3 Sc, and corners with 6 La.", "The magnetic order is undecided, since the states that were compared may fill their orbitals differently.", "Its band edges weren't searched for again with spin–orbit coupling, so its gap with that may be too wide.", "Without a U, the gap in r²SCAN of a compound with moments on an open d shell can be several times too narrow."]}, "run_times": {"relaxation_and_ground_state": ["The learned potential PET-MAD, first guess at the structure, which DFT may not use (18 atoms): 14 s on 4 vCPUs (AMD EPYC).", "r²SCAN single point, 6 runs (18 atoms): from 9 s (75 k-points, light settings) to 19 s (75 k-points, spin-polarised, light settings) on 4 vCPUs (AMD EPYC), summing to 84 s.", "r²SCAN single point, 7 runs (spin-polarised): from 11 s (36 atoms, 48 k-points, light settings) to 26 s (36 atoms, 90 k-points) on 16 vCPUs (AMD EPYC), summing to 2.0 min.", "r²SCAN relaxation, 2 runs (spin-polarised, 5 steps): 12 s (18 atoms, 75 k-points) and 43 s (36 atoms, 90 k-points) on 16 vCPUs (AMD EPYC).", "r²SCAN single point with band energies, 4 runs (36 atoms, spin-polarised): from 17 s (24 k-points, bands at 13 k-points) to 82 s (90 k-points, bands at 95 k-points) on 16 vCPUs (AMD EPYC), summing to 3.0 min.", "r²SCAN+SOC single point with band energies (36 atoms, 24 k-points, bands at 13 k-points): 4.8 min on 16 vCPUs (AMD EPYC).", "Together these used 3.0 vCPU-hours."]}}